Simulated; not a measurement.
{"formula": "C22H24Er2O16", "space_group": "P-1", "property": "effective masses", "method": {"name": "r²SCAN+rVV10 without spin–orbit coupling or phonons, as the bare bands' conductivity masses, averaged over each edge's carriers at 300 K", "program": "Our DFT code and BoltzTraP2 26.3.1"}, "notes": ["A carrier's mass is the harmonic mean over directions.", "The distance to the next band is the least at one k-point, among the states within 0.1 eV of the edge.", "A density-of-states mass gives the effective density of states at 300 K, and can lie under the conductivity mass where a band isn't parabolic.", "Real 4f levels, which are left out, can lie within the gap, and then take the place of a band edge.", "Values are capped at 50 mₑ. A heavier mass is only rough, and the interpolation's noise can make it far too light.", "Coordinates of k are in the reciprocal axes of the conventional cell.", "The remaining notes are on the crystal's structure and ground state.", "Er is calculated as trivalent, with its 4f electrons held in the core, so their moment and levels are left out. Its PAW file is pslibrary's, regenerated with an added f projector that was set by agreement with VASP.", "The gap in r²SCAN+rVV10 is usually too narrow, but the 4f levels that are left out, above all Pr's and Tb's, can really lie inside a wide gap, and make the real one narrower still."], "caution": "Some of these results are doubtful; see the notes after them.", "structure": {"cell": {"a": 6.632, "b": 9.899, "c": 10.322, "alpha": 93.65, "beta": 106.59, "gamma": 108.64}, "sites": [["Er", "2i", 0.2375, 0.4171, 0.0777], ["H", "2i", 0.0334, 0.6549, 0.6927], ["H", "2i", 0.1245, 0.6046, 0.4219], ["H", "2i", 0.0851, 0.871, 0.3287], ["H", "2i", 0.1058, 0.8623, 0.9659], ["H", "2i", 0.1418, 0.4109, 0.5638], ["H", "2i", 0.2388, 0.7673, 0.0553], ["H", "2i", 0.1982, 0.8396, 0.5718], ["H", "2i", 0.3045, 0.6645, 0.6865], ["H", "2i", 0.1322, 0.1419, 0.8901], ["H", "2i", 0.3588, 0.261, 0.8876], ["H", "2i", 0.4083, 0.0531, 0.7557], ["H", "2i", 0.4125, 0.3302, 0.4523], ["C", "2i", 0.0292, 0.4706, 0.567], ["C", "2i", 0.1441, 0.5934, 0.6921], ["C", "2i", 0.1706, 0.128, 0.2313], ["C", "2i", 0.1895, 0.5381, 0.8257], ["C", "2i", 0.1819, 0.9644, 0.4094], ["C", "2i", 0.2432, 0.1028, 0.3756], ["C", "2i", 0.2445, 0.9469, 0.5457], ["C", "2i", 0.3636, 0.0669, 0.6491], ["C", "2i", 0.3658, 0.2227, 0.4786], ["C", "2i", 0.4241, 0.2054, 0.6156], ["C", "2i", 0.4537, 0.6638, 0.2775], ["O", "2i", 0.0073, 0.0325, 0.1422], ["O", "2i", 0.0326, 0.4898, 0.8772], ["O", "2i", 0.1133, 0.7659, 0.9771], ["O", "2i", 0.2199, 0.2467, 0.9098], ["O", "2i", 0.2762, 0.2504, 0.2084], ["O", "2i", 0.3811, 0.5354, 0.8892], ["O", "2i", 0.404, 0.6773, 0.1501], ["O", "2i", 0.4021, 0.5401, 0.3089]], "relaxed_in": "r²SCAN+rVV10", "starting_structure": "a measured one from the Crystallography Open Database"}, "values": {"electron_mass_mₑ": 26, "electron_masses_by_direction_mₑ": {"at 30° from [101]": 14, "at 5° from [10−1]": 28, "at 2° from the normal to the ac plane": "over 50"}, "electron_mass_within_layers_mₑ": 19, "electron_density_of_states_mass_mₑ": 10, "effective_density_of_conduction_states_at_300_K_per_cm3": 8e+20, "conduction_bottom_at": "zone-boundary point k = (0.5, 0, −0.5)", "distance_to_the_next_conduction_band_eV": 0.12, "hole_mass_mₑ": 6.1, "hole_masses_by_direction_mₑ": {"at 10° from a": 2.7, "at 7° from c": 8.4, "normal to the ac plane": "over 50"}, "hole_mass_within_layers_mₑ": 4.1, "hole_density_of_states_mass_mₑ": 6.2, "effective_density_of_valence_states_at_300_K_per_cm3": 3.9e+20, "valence_top_at": "zone-boundary point k = (0, 0, 0.5)", "distance_to_the_next_valence_band_eV": 0.12}, "ground_state": {"method": "r²SCAN+rVV10", "program": "our DFT code", "energy_above_hull_meV_per_atom": 113, "magnetic_order_without_4f_moments": "none"}, "notes_on_the_results": {"notes": ["Electrons, whose edge lies at the zone-boundary point k = (0.5, 0, −0.5): 14.1 mₑ at 30° from [101], 27.5 at 5° from [10−1] and 150 at 2° from the normal to the ac plane, with a harmonic mean of 26.3. Within the layers the mass runs from 14.1 mₑ at 30° from [101] to 27.5 at 4° from [10−1], with a harmonic mean of 18.6. Their density-of-states mass, with all bands and valleys, is 10.0 mₑ. At the edge's own wavevector, the next band lies 0.14 eV higher. Among the states within 0.1 eV of the edge, that vertical distance falls to about 0.12 eV.", "Holes, whose edge lies at the zone-boundary point k = (0, 0, 0.5): 2.68 mₑ at 10° from a, 8.43 at 7° from c and 360 normal to the ac plane, with a harmonic mean of 6.07. Within the layers the mass runs from 2.68 mₑ at 10° from a to 8.43 at 7° from c, with a harmonic mean of 4.07. Their density-of-states mass, with all bands and valleys, is 6.18 mₑ. At the edge's own wavevector, the next band lies 0.33 eV lower. Among the states within 0.1 eV of the edge, that vertical distance falls to about 0.12 eV."], "on_the_method": {"known_error": "We have no test on bands as narrow as its electrons' and holes', whose masses depend strongly on the functional, and whose real carriers often hop as small polarons."}}, "run_times": {"this_property": ["Our DFT code, r²SCAN+rVV10 single point with band energies, 4 runs (64 atoms, 18 k-points): from 24 s (bands at 51 k-points) to 66 s (bands at 287 k-points) on 16 vCPUs (AMD EPYC), summing to 3.4 min.", "BoltzTraP2, band interpolation and Boltzmann transport (64 atoms, 8 bands, 298 irreducible k-points): 3 s on 4 vCPUs (AMD EPYC).", "Together these used 55 vCPU-minutes."]}}